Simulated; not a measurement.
{"formula": "TaRuSb", "space_group": "F-43m", "property": "point defect", "of": {"defect": "C on Sb's site"}, "method": {"name": "HSE06 supercell at one k-point, with the atoms held where r²SCAN left them after a search in PBEsol, and corrected for its size", "program": "VASP 6.6.1, with our DFT code for the band gap and the permittivities, and pydefect 0.10.1 for the correction", "known_error": "Only two deep acceptors' levels were checked, which were 0.06 and 0.13 eV deeper than measured."}, "notes": ["Only the nearest neighbours are listed, so longer bonds may be left out."], "caution": "Some of these results are doubtful; see the notes after them.", "structure": {"cell": {"a": 6.153}, "sites": [["Ta", "4a", 0, 0, 0], ["Ru", "4c", 0.25, 0.25, 0.25], ["Sb", "4b", 0.5, 0.5, 0.5]], "relaxed_in": "r²SCAN", "starting_structure": "a calculated one from the Materials Project"}, "values": {"host_band_gap_eV": 1.29, "stable_charges": [3, 1, 0, -1], "transition_levels": [{"charges": "+3/+1", "above_valence_band_eV": 0.27, "below_conduction_band_eV": 1.02}, {"charges": "+1/0", "above_valence_band_eV": 0.43, "below_conduction_band_eV": 0.87}, {"charges": "0/-1", "above_valence_band_eV": 0.57, "below_conduction_band_eV": 0.73}]}, "ground_state": {"method": "r²SCAN", "program": "our DFT code", "energy_above_hull_meV_per_atom": 0, "magnetic_order": "none"}, "notes_on_the_results": {"notes": ["Charges from +3 to −1 were calculated, in a supercell of 48 atoms whose images lie 10.7 Å apart. There, at one mean-value k-point, away from Γ, VASP relaxed 15 defect structures with PBEsol, and then, with r²SCAN, the best at each charge that the defect held. A relaxation stops, often at its first step in the second functional, once it is predicted to gain under 4 meV more in the first or 8 meV in the second, and that gain is counted. One that runs out of steps may have up to 50 meV left. The size correction (after Kumagai and Oba) uses a static permittivity of 30.", "VASP then ran HSE06 on five of the defect's structures and on the perfect cell, with the atoms held. Those are the states that were stable in r²SCAN or might become so, and the hybrid hasn't tested any other charge. The valence-band top is the perfect cell's highest level, moved by r²SCAN's step from its k-point to the true top, and the gap of 1.3 eV is HSE06's by our DFT code. These values leave out spin–orbit coupling, which narrows the ground state's gap by 0.03 eV.", "As the Fermi level rises through the gap, the defect's charge goes from +3 to +1, then 0, then −1. (+3/+1) lies 0.27 eV above the valence-band top and 1.02 eV below the conduction-band bottom. It takes more than one electron at once (negative U), and there the charge +2 lies 0.30 eV higher. (+1/0) lies 0.43 eV above the valence-band top and 0.87 eV below the conduction-band bottom. (0/−1) lies 0.57 eV above the valence-band top and 0.73 eV below the conduction-band bottom.", "Counting from the valence-band top, the study from r²SCAN's energies, in the same gap, has (+3/+1) at 0.33 eV; (+1/0) at 0.46 eV; (0/−1) at 0.58 eV.", "At a charge of −1, it has 4 Ru at 2.53 to 2.58 Å and 6 Ta at 2.95 to 2.99 Å, where Sb had 4 Ru at 2.66 Å and 6 Ta at 3.08 Å. At a charge of 0, with one unpaired electron and 61% of the atoms' spin on three Ta and one Ru, it has 3 Ru at 2.31 to 2.36 Å and 3 Ta at 2.61 to 2.65 Å, where Sb had 4 Ru at 2.66 Å and 6 Ta at 3.08 Å (of which 3 Ta are now 3.52 to 3.56 Å away and 1 Ru is now 3.47 Å away), and lies 0.8 Å off the site. At a charge of +1, it has 3 Ru at 2.28 to 2.33 Å and 3 Ta at 2.58 to 2.66 Å, where Sb had 4 Ru at 2.66 Å and 6 Ta at 3.08 Å (of which 3 Ta are now 3.57 to 3.66 Å away and 1 Ru is now 3.47 Å away), and lies 0.8 Å off the site. At a charge of +3, it has 3 Ru at 2.01 to 2.14 Å and 3 Ta at 2.36 to 3.11 Å, where Sb had 4 Ru at 2.66 Å and 6 Ta at 3.08 Å (of which 3 Ta are now 3.37 to 3.88 Å away and 1 Ru is now 3.27 Å away), and lies 0.8 Å off the site, and one Ru atom has moved 1.1 Å towards the defect's site.", "That near the valence-band top, and at so high a charge, (+3/+1) may not lie in the gap at all, given the error of the correction for the cell's size.", "The charge 0 is stable by only 0.07 eV, which is within this method's error, so it may not be stable at all.", "The remaining notes are on the crystal's structure and ground state.", "Without spin–orbit coupling, a narrow gap in r²SCAN of a compound of Sb, Te, Hg or Tl can be too wide as well as too narrow."]}, "run_times": {"this_property": ["Our DFT code, r²SCAN single point (3 atoms, 6×6×6 k-mesh): 5 s on 4 vCPUs (AMD EPYC).", "Our DFT code, HSE06 single point with band energies (3 atoms, 6×6×6 k-mesh, bands at 3 k-points): 19 s on 16 vCPUs (AMD EPYC).", "Our DFT code, r²SCAN single point with band energies (3 atoms, 7×7×7 k-mesh, bands at 4 k-points): 5 s on 4 vCPUs (AMD EPYC).", "Our DFT code, r²SCAN DFPT Γ-point phonons, permittivity and Born charges with their ground state (3 atoms, 6×6×6 k-mesh, further k-points of its own for the field's response): 13 s on 4 vCPUs (AMD EPYC).", "pydefect, finite-size charge corrections, 20 runs: 2 to 3 s each on 4 vCPUs (Intel Xeon), summing to 44 s.", "Its runs, timed or not, include those on the perfect crystal, and the semilocal search for the defect's structures."]}}